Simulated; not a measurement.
{"material": "amorphous SiO₂/largely crystalline HfO₂ with an oxide layer of 75% In and 25% Mg", "family": "dipole layers between amorphous silica and largely crystalline hafnia", "design": {"dopant": "Mg", "codopant": "In", "share": 75}, "added_cations_1e14_per_cm2": {"In": 5.44, "Mg": 1.81}, "method": "Learned potentials made this structure. NEP89 quenched the two films, and PET-MAD relaxed them, and then, with every mass set to 25 u, melted the middle of the stack at 5000 K, held it at 3200 K for 4.5 ps, cooled it to 1400 K in 9 ps and then to 100 K, and relaxed it. r²SCAN at 500 eV (PAW, Γ point, dipole correction) then relaxed it for up to 12 steps, towards 0.12 eV/Å. Atoms tagged 0 stayed where the potentials put them, and those tagged 2 moved as one body. The undoped stacks' and crystalline oxides' values were calculated beforehand in the DFT code, with the same PAW files. A threshold shift is the vacuum step of a blank, which is the same stack with a layer of HfO₂, less this stack's.", "check_against_measurements": "This method missed its check: for six elements, differences between mean shifts were 0.32 V off, where 0.25 was allowed and predicting no change gives 0.44. That supports a large change's direction, and not its size. The other quantities are unchecked. No measured shift was compared for In.", "limits": "There is no silicon channel, gate metal or fixed charge, and the layer was put at the interface by hand. The potentials have no explicit long-range electrostatics. PET-MAD's energies favour large dipoles more than r²SCAN's do, so it probably exaggerates differences between layers. The slab's free faces can set its gap. The melt's height is fixed by an assumed volume for each oxide, which the added thickness mostly repeats.", "note": "This is one small glass. Its step scatters from glass to glass by 0.6 to 1.2 V, depending on the layer, so only the mean of many is a prediction. A state's shares are as the DFT code divides it among the atoms, and another division would give other shares.", "zero_of_the_shifts": "The blank only adds HfO₂ to HfO₂, which should shift nothing, yet its vacuum step lies 0.26 ± 0.05 V from that of the stack with no layer, for an unknown cause. So the zero of these shifts is unsure by about that much, and those from the blank were mostly more negative than the measured ones.", "threshold_shift_of_all_cells_V": {"mean": -0.276, "standard_error": 0.065, "cells": 128, "mean_from_the_stack_with_no_layer": -0.012}, "r2SCAN": {"vacuum_step_hafnia_less_silica_eV": -1.461, "slab_gap_eV": 2.66, "highest_filled_state_shares": {"O": 0.96, "Si": 0.03, "Hf": 0.0, "In": 0.01, "Mg": 0.0}, "lowest_empty_state_shares": {"O": 0.56, "Si": 0.03, "Hf": 0.05, "In": 0.35, "Mg": 0.01}, "threshold_shift_V": -0.063, "largest_force_left_eV_per_angstrom": 0.108, "dopants": {"In": {"effective_coordination_number": 4.6, "oxygen_bond_angstrom": 2.136, "share_of_its_oxygens_on_Si": 0.35, "share_of_its_oxygens_on_Hf": 0.6}, "Mg": {"effective_coordination_number": 4.21, "oxygen_bond_angstrom": 1.997, "share_of_its_oxygens_on_Si": 0.33, "share_of_its_oxygens_on_Hf": 0.78}}, "Si_O_Si_bridges": 44, "oxygens_on_one_Si": 8, "O_O_bonds": 0}, "structure_from_the_learned_potentials": {"cell_angstrom": [10.5, 10.5, 29.0], "elements": "O Si Si O O O Si O O O O Si O Si Si O Si Si O O O Si Si O O O O O O O O O Si O O O Si Si O O O Si O O O O Si O Si O Si O O O O Si O O Si Si O O Si Si O O Si O Si O O O Hf O O Hf O O Hf O O O Hf Hf Hf O O Hf O O Hf O O Hf O O O Hf O O O O O O Hf Hf O O O O O O O O O O O Hf Hf O O O O O O Hf Hf O O Hf O O Hf Hf Hf O O O O Hf O Hf Hf Hf O O O In Mg O In In O In In Mg In O O O O O O", "tags": "1101111001111010111110111011011110010100000000110000011001111100100100001221221122211221221112221111111221112112122212211121221222112222211112211111111111111111111", "positions_angstrom": [[1.706, 2.544, 9.693], [2.095, 8.32, 9.556], [0.545, 3.571, 9.054], [2.88, 2.969, 12.076], [10.45, 4.41, 10.262], [7.763, 2.754, 12.232], [6.619, 5.406, 14.319], [4.433, 6.752, 5.467], [5.133, 9.379, 5.963], [8.435, 9.655, 10.689], [4.854, 5.492, 9.689], [9.832, 5.704, 10.966], [8.775, 0.483, 13.04], [8.955, 9.348, 7.104], [6.747, 8.581, 14.417], [5.259, 4.156, 5.523], [0.739, 7.967, 12.294], [8.559, 9.512, 12.285], [3.087, 7.34, 15.715], [4.444, 2.082, 9.872], [0.434, 6.423, 11.888], [8.358, 6.497, 8.358], [3.918, 9.803, 11.124], [1.704, 0.361, 14.648], [8.743, 5.18, 12.03], [4.256, 7.725, 7.905], [9.055, 6.591, 9.836], [1.481, 4.005, 14.625], [6.817, 6.023, 8.281], [7.79, 4.43, 14.92], [1.685, 8.079, 13.612], [7.225, 8.884, 12.909], [5.628, 0.934, 9.568], [9.848, 2.943, 8.08], [9.446, 10.3, 8.318], [3.976, 8.666, 12.194], [4.066, 5.213, 5.901], [2.966, 2.096, 10.713], [5.896, 3.523, 7.934], [5.955, 1.586, 6.008], [10.474, 4.151, 5.791], [6.244, 3.152, 6.388], [1.408, 8.662, 8.141], [2.59, 8.597, 5.9], [10.284, 9.016, 6.178], [8.441, 7.936, 7.678], [7.424, 4.278, 11.787], [9.555, 1.446, 10.678], [6.064, 0.06, 6.622], [7.864, 3.404, 6.201], [1.165, 8.214, 6.608], [2.559, 4.74, 5.454], [1.379, 4.453, 7.957], [7.264, 1.224, 9.494], [2.879, 0.576, 11.363], [1.242, 4.994, 6.405], [0.971, 6.608, 6.437], [2.534, 6.733, 9.522], [9.146, 1.89, 12.215], [8.69, 0.428, 9.684], [5.413, 10.4, 10.793], [7.038, 4.212, 10.225], [9.262, 3.897, 6.866], [3.867, 6.323, 8.694], [3.372, 9.264, 9.692], [5.434, 0.229, 8.121], [4.122, 8.143, 6.306], [1.169, 8.612, 10.866], [6.134, 4.733, 8.995], [9.126, 5.378, 7.507], [7.634, 10.082, 6.465], [3.843, 5.244, 7.5], [3.688, 2.332, 18.133], [5.44, 7.629, 21.73], [5.439, 10.352, 21.536], [0.037, 2.222, 18.098], [8.94, 7.628, 21.728], [7.192, 5.142, 23.491], [1.639, 9.131, 15.499], [7.26, 0.983, 19.935], [8.942, 10.352, 21.537], [0.189, 2.702, 23.541], [8.94, 3.85, 23.118], [8.86, 4.998, 19.396], [7.207, 2.281, 18.357], [3.689, 5.143, 23.491], [8.938, 2.378, 21.728], [3.75, 7.614, 18.027], [3.689, 7.951, 23.543], [7.19, 2.701, 23.546], [8.988, 10.049, 19.516], [0.155, 0.96, 19.842], [2.467, 3.951, 17.505], [8.941, 9.099, 23.12], [0.19, 7.951, 23.542], [0.191, 10.393, 23.493], [2.442, 9.268, 17.407], [2.006, 4.967, 19.372], [3.685, 6.277, 19.854], [4.181, 1.759, 16.006], [7.301, 8.995, 19.354], [0.127, 6.218, 19.768], [8.689, 6.517, 17.964], [0.189, 5.143, 23.491], [1.941, 3.849, 23.118], [10.494, 7.251, 17.709], [0.134, 8.959, 19.05], [7.142, 3.732, 19.747], [7.19, 10.392, 23.493], [3.716, 3.708, 19.658], [7.129, 6.213, 19.925], [8.942, 5.102, 21.534], [1.949, 6.528, 17.972], [1.941, 10.352, 21.536], [5.441, 5.103, 21.535], [5.441, 2.378, 21.73], [8.9, 0.802, 17.905], [5.441, 3.849, 23.118], [7.19, 6.514, 22.017], [5.322, 6.303, 17.908], [7.041, 1.634, 16.096], [10.39, 8.782, 16.267], [1.941, 2.377, 21.728], [8.821, 3.491, 17.911], [3.69, 2.702, 23.544], [3.69, 1.262, 22.019], [5.422, 4.938, 19.416], [7.191, 7.951, 23.545], [1.939, 5.103, 21.535], [1.94, 9.099, 23.119], [0.348, 3.73, 19.368], [3.622, 0.979, 19.824], [0.189, 6.513, 22.017], [5.441, 9.099, 23.12], [0.189, 1.263, 22.018], [1.94, 7.629, 21.726], [3.69, 10.393, 23.494], [10.173, 2.143, 15.986], [1.877, 1.309, 17.959], [1.98, 10.2, 19.272], [3.675, 8.941, 19.604], [7.189, 1.263, 22.019], [3.69, 6.514, 22.017], [5.467, 10.017, 19.468], [9.827, 8.641, 12.737], [5.208, 9.061, 14.685], [10.254, 2.632, 13.098], [8.878, 0.561, 15.664], [3.747, 7.893, 13.851], [7.57, 9.465, 15.525], [5.468, 0.028, 16.188], [1.808, 2.183, 13.656], [5.367, 8.912, 17.624], [2.213, 5.393, 15.94], [9.891, 4.085, 15.071], [6.935, 7.404, 18.261], [5.684, 3.165, 15.669], [5.198, 4.991, 15.013], [5.467, 1.001, 18.14], [6.884, 6.978, 14.612], [0.125, 5.764, 16.224], [6.353, 5.014, 12.743], [5.55, 3.502, 17.787]]}, "structure_after_r2SCAN": {"cell_angstrom": [10.5, 10.5, 29.0], "elements": "O Si Si O O O Si O O O O Si O Si Si O Si Si O O O Si Si O O O O O O O O O Si O O O Si Si O O O Si O O O O Si O Si O Si O O O O Si O O Si Si O O Si Si O O Si O Si O O O Hf O O Hf O O Hf O O O Hf Hf Hf O O Hf O O Hf O O Hf O O O Hf O O O O O O Hf Hf O O O O O O O O O O O Hf Hf O O O O O O Hf Hf O O Hf O O Hf Hf Hf O O O O Hf O Hf Hf Hf O O O In Mg O In In O In In Mg In O O O O O O", "tags": "1101111001111010111110111011011110010100000000110000011001111100100100001221221122211221221112221111111221112112122212211121221222112222211112211111111111111111111", "positions_angstrom": [[1.687, 2.54, 9.713], [2.101, 8.353, 9.535], [0.545, 3.571, 9.054], [2.884, 2.988, 12.078], [10.405, 4.386, 10.254], [7.625, 2.775, 12.2], [6.292, 5.554, 14.061], [4.433, 6.752, 5.467], [5.133, 9.379, 5.963], [8.3, 9.671, 10.579], [4.851, 5.478, 9.689], [9.777, 5.666, 10.956], [8.582, 0.503, 12.937], [8.955, 9.348, 7.104], [6.394, 8.709, 14.222], [5.259, 4.156, 5.523], [0.567, 8.018, 12.121], [8.374, 9.523, 12.17], [2.69, 7.46, 15.523], [4.422, 2.088, 9.874], [0.375, 6.445, 11.812], [8.358, 6.497, 8.358], [3.896, 9.793, 11.066], [1.264, 0.447, 14.41], [8.735, 5.121, 12.081], [4.256, 7.725, 7.905], [8.99, 6.572, 9.861], [1.168, 4.211, 14.285], [6.817, 6.023, 8.281], [7.398, 4.556, 14.691], [1.517, 8.171, 13.406], [7.013, 8.937, 12.755], [5.598, 0.949, 9.558], [9.848, 2.943, 8.08], [9.446, 10.3, 8.318], [3.884, 8.516, 11.975], [4.066, 5.213, 5.901], [2.953, 2.097, 10.731], [5.896, 3.523, 7.934], [5.955, 1.586, 6.008], [10.474, 4.151, 5.791], [6.244, 3.152, 6.388], [1.408, 8.662, 8.141], [2.59, 8.597, 5.9], [10.284, 9.016, 6.178], [8.441, 7.936, 7.678], [7.357, 4.31, 11.735], [9.483, 1.444, 10.621], [6.064, 0.06, 6.622], [7.864, 3.404, 6.201], [1.165, 8.214, 6.608], [2.559, 4.74, 5.454], [1.379, 4.453, 7.957], [7.224, 1.278, 9.453], [2.9, 0.577, 11.394], [1.242, 4.994, 6.405], [0.971, 6.608, 6.437], [2.563, 6.772, 9.55], [9.019, 1.907, 12.119], [8.629, 0.448, 9.617], [5.396, 10.402, 10.78], [7.114, 4.206, 10.154], [9.262, 3.897, 6.866], [3.867, 6.323, 8.694], [3.317, 9.381, 9.607], [5.434, 0.229, 8.121], [4.122, 8.143, 6.306], [1.055, 8.671, 10.739], [6.134, 4.733, 8.995], [9.126, 5.378, 7.507], [7.634, 10.082, 6.465], [3.843, 5.244, 7.5], [3.012, 2.486, 17.754], [4.775, 7.76, 21.316], [4.774, 10.483, 21.122], [-0.574, 2.403, 17.733], [8.275, 7.759, 21.314], [6.527, 5.273, 23.077], [1.181, 9.222, 15.197], [6.572, 1.133, 19.498], [8.277, 10.482, 21.123], [-0.476, 2.832, 23.127], [8.275, 3.98, 22.704], [8.204, 5.14, 18.992], [6.553, 2.439, 17.925], [3.024, 5.274, 23.077], [8.273, 2.508, 21.314], [3.152, 7.748, 17.694], [3.024, 8.082, 23.129], [6.524, 2.832, 23.132], [8.34, 10.203, 19.09], [-0.506, 1.107, 19.446], [1.704, 4.047, 17.166], [8.276, 9.229, 22.706], [-0.474, 8.081, 23.129], [-0.474, 10.524, 23.08], [1.883, 9.423, 17.092], [1.329, 5.113, 18.996], [3.041, 6.404, 19.456], [3.479, 1.965, 15.448], [6.664, 9.142, 18.948], [-0.533, 6.364, 19.366], [8.051, 6.637, 17.538], [-0.476, 5.274, 23.077], [1.276, 3.979, 22.704], [9.852, 7.366, 17.282], [-0.523, 9.113, 18.616], [6.454, 3.863, 19.327], [6.525, 10.522, 23.08], [3.064, 3.842, 19.253], [6.48, 6.352, 19.51], [8.277, 5.233, 21.12], [1.315, 6.688, 17.62], [1.276, 10.482, 21.122], [4.776, 5.234, 21.121], [4.776, 2.508, 21.317], [8.263, 0.978, 17.493], [4.776, 3.98, 22.704], [6.524, 6.644, 21.604], [4.705, 6.435, 17.518], [6.382, 1.791, 15.642], [9.905, 8.829, 15.855], [1.276, 2.508, 21.314], [8.179, 3.624, 17.567], [3.025, 2.832, 23.13], [3.025, 1.393, 21.605], [4.776, 5.072, 19.007], [6.526, 8.081, 23.131], [1.274, 5.233, 21.121], [1.275, 9.229, 22.705], [-0.32, 3.886, 19.038], [2.988, 1.132, 19.417], [-0.476, 6.644, 21.603], [4.776, 9.23, 22.706], [-0.476, 1.393, 21.604], [1.275, 7.76, 21.313], [3.025, 10.523, 23.08], [9.618, 2.35, 15.66], [1.238, 1.426, 17.583], [1.338, 10.327, 18.896], [3.061, 9.093, 19.275], [6.524, 1.394, 21.606], [3.024, 6.644, 21.603], [4.824, 10.178, 19.053], [9.638, 8.633, 12.584], [4.835, 9.189, 14.356], [10.126, 2.67, 12.951], [8.298, 0.81, 15.281], [3.488, 7.848, 13.679], [7.127, 9.614, 15.353], [4.841, 0.198, 15.777], [1.744, 2.305, 13.677], [4.736, 9.065, 17.244], [1.685, 5.591, 15.647], [9.524, 4.212, 14.58], [6.315, 7.553, 17.832], [5.038, 3.33, 15.214], [4.781, 5.2, 14.563], [4.772, 1.157, 17.673], [6.499, 7.113, 14.452], [-0.414, 5.9, 15.799], [6.226, 5.18, 12.462], [4.87, 3.648, 17.336]]}, "run_times": ["melt and quench of 2 cells with the learned potential PET-MAD, 64 runs (163 atoms): 2,043 to 5,865 s each on 4 vCPUs (AMD EPYC, Intel Xeon).", "r²SCAN relaxation, 128 runs (163 atoms): 87 to 713 s each on 16 vCPUs (AMD EPYC, Intel Xeon).", "HSE06 single point, 4 runs (163 atoms): 634 to 851 s each on 16 vCPUs (AMD EPYC, Intel Xeon)."]}